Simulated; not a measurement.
{"formula": "Zn2ScSbO6", "space_group": "R3", "property": "surface energy and band edges", "of": {"face": "(1 0 -1 1)", "terminations": ["O, with Sc at 0.49 Å beneath it as cut", "O, with Zn at 0.21 Å beneath it as cut"]}, "method": {"name": "r²SCAN on a slab", "program": "dft"}, "notes": ["The cut breaks 11.7 Zn–O (1.99 to 2.37 Å), 7.8 Sc–O (2.07 to 2.16 Å) and 3.9 Sb–O (2.00 Å) bonds per nm², for the two new faces together.", "The slab's two sides differ, so its energy and stress are their means, and any pair of numbers is in the order of the terminations.", "The slab is bare and stoichiometric. A learned potential (PET-OMat) chose its cut.", "The values leave out spin–orbit coupling.", "The remaining notes are on the crystal's structure and ground state.", "The gap in r²SCAN is typically 20 to 30% too narrow, by our tests."], "caution": "Some of these results are doubtful; see the notes after them.", "values": {"mean_surface_energy_J_per_m2": null, "ionisation_energy_eV": null, "electron_affinity_eV": null}, "structure": {"cell": {"a": 5.23, "c": 14.038}, "sites": [["Zn", "3a", 0, 0, 0], ["Zn", "3a", 0, 0, 0.4947], ["Sc", "3a", 0, 0, 0.2173], ["Sb", "3a", 0, 0, 0.7124], ["O", "9b", 0.0327, 0.3396, 0.7845], ["O", "9b", 0.0414, 0.6777, 0.2891]], "relaxed_in": "r²SCAN", "starting_structure": "a calculated one, made by putting other elements into a structure from the Materials Project or the Crystallography Open Database and relaxing it with the learned potential PET-OMat", "slab": {"atoms": 50, "thickness_A": 21.6, "surface_cell": {"a": 5.23, "b": 5.57, "gamma": 118.0}}}, "ground_state": {"method": "r²SCAN", "program": "dft", "energy_above_hull_meV_per_atom": 8, "magnetic_order": "none"}, "notes_on_the_results": {"notes": ["As cut, the slab has an electric field inside, from a polar cut or from charge that passes between its sides, and it wasn't relaxed. Another termination of this face needn't have one. Such a field tilts a slab's levels, and makes its energy depend on its thickness. So its figures are unreliable, and none is given as a value."], "on_the_method": {"known_error": "None applies, since it gives no value."}}, "run_times": {"this_property": ["The learned potential PET-OMat, first guess at the structure, which DFT may not use (10 atoms): 8 s on 4 vCPUs (AMD EPYC).", "The learned potential PET-OMat, screening and relaxations of candidate slabs, 6 runs (at most 128 atoms): from 63 s (1 face) to 7.4 min (14 faces) on 16 vCPUs, summing to 16 min.", "r²SCAN single point, 19 runs: from 7 s (10 atoms, 342 k-points) to 11 min (120 atoms, 48 k-points, cell with vacuum) on 16 vCPUs, summing to 36 min.", "r²SCAN single point, 4 runs: from 12 s (10 atoms, 96 k-points) to 34 s (40 atoms, 6 k-points, cell with vacuum) on 4 vCPUs (Intel Xeon), summing to 71 s.", "r²SCAN single point, 6 runs: from 8 s (10 atoms, 120 k-points) to 2.6 min (60 atoms, 8 k-points, cell with vacuum) on 4 vCPUs, summing to 6.4 min.", "r²SCAN relaxation in a fixed cell (40 atoms, 9 k-points, cell with vacuum, 6 steps): 1.7 min on 4 vCPUs (Intel Xeon Platinum 8488C).", "r²SCAN relaxation in a fixed cell (60 atoms, 8 k-points, cell with vacuum, 7 steps): 52 s on 16 vCPUs (AMD EPYC).", "r²SCAN relaxation in a fixed cell, 2 runs (cell with vacuum): 50 s (60 atoms, 9 k-points, 7 steps) and 98 s (90 atoms, 8 k-points, 8 steps) on 16 vCPUs (Intel Xeon).", "r²SCAN single point with band energies, 2 runs (cell with vacuum): 74 s (60 atoms, 12 k-points, bands at 29 k-points) and 2.4 min (90 atoms, 18 k-points, bands at 22 k-points) on 16 vCPUs (Intel Xeon).", "r²SCAN single point with band energies (10 atoms, 4×4×4 k-mesh, bands at 1 k-point): 4 s on 4 vCPUs (Intel Xeon).", "HSE06 single point with band energies (10 atoms, 4×4×4 k-mesh, bands at 1 k-point): 12 s on 16 vCPUs (AMD EPYC).", "HSE06 single point, 2 runs (cell with vacuum): 33 s (40 atoms, 6 k-points) and 2.9 min (60 atoms, 8 k-points) on 16 vCPUs.", "Together these used 17 vCPU-hours.", "These runs were for 6 cuts of its faces together."]}}